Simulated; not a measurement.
{"formula": "Ti2VSe4", "space_group": "C2/m", "property": "band gap and magnetic moments under pressure", "method": {"name": "r²SCAN, from cells of slightly less and more volume with the shape and atoms relaxed, at 0 K", "program": "dft", "known_error": "In our tests of r²SCAN on nine mostly stiff crystals without moments, the gap's dE/d ln V was on average 1.0 eV from the measured one and its dE/dP 7 meV per GPa, though a soft crystal's error per GPa can be many times that, and those tests say nothing of a magnet's slopes."}, "notes": ["The remaining notes are on the crystal's structure and ground state.", "r²SCAN can choose the wrong magnetic order, or give one to a crystal that really has none."], "caution": "Some of these results are doubtful; see the notes after them.", "structure": {"cell": {"a": 13.615, "b": 3.606, "c": 6.385, "beta": 116.82}, "sites": [["Ti", "4i", 0.2539, 0, 0.2896], ["V", "2a", 0, 0, 0], ["Se", "4i", 0.115, 0, 0.4508], ["Se", "4i", 0.3665, 0, 0.028]], "relaxed_in": "r²SCAN", "starting_structure": "a calculated one from the Materials Project"}, "values": {"gap_slope_with_pressure_meV_per_GPa": null, "gap_slope_with_log_volume_eV": null, "least_direct_gap_slope_with_log_volume_eV": 1.36, "log_moment_slope_with_log_volume": 1.01, "hydrostatic_bulk_modulus_GPa": 67.1}, "ground_state": {"method": "r²SCAN", "program": "dft", "energy_above_hull_meV_per_atom": 0, "band_gap_eV": 0.12, "magnetic_order": "antiferromagnetic"}, "notes_on_the_results": {"notes": ["With 1% less and more volume (steps of 0.01 in ln V), and the shape and atoms relaxed, in the same magnetic order, the pressure changes by +0.69 and −0.65 GPa, which is a bulk modulus of 67.1 GPa. Each 1% of volume changes a by 0.36%, b by 0.33% and c by 0.33%, and the angles too.", "The r²SCAN gap changes by −26 meV when squeezed and by +20 meV when stretched. Those make no single slope. The squeezed side alone gives a dE/d ln V of 2.56 eV and the stretched side 2.02, and neither counts as a result.", "The least direct gap changes by −14 meV when squeezed and by +13 meV when stretched, so its dE/d ln V is 1.36 eV and its dE/dP is −20.2 meV per GPa.", "The integral of the spin density's size, which is 0.64 μB per atom, changes by −1.04% when squeezed and by +0.99% when stretched, so d ln m/d ln V is 1.01.", "The remaining notes are on the crystal's structure and ground state.", "Learned potentials relaxed some other structures of this formula and put them higher, and DFT didn't calculate them, so one may still be lower.", "In its magnetic order, a distortion shifts atoms by up to 0.10 Å, which is averaged out in the structure that is given.", "Calculated moments can open a gap as narrow as this crystal's in one that is really a metal, as r²SCAN's do in TaSe₂, though a real gap may also be wider."]}, "run_times": {"this_property": ["r²SCAN relaxation in a fixed cell, 9 runs (28 atoms, 80 k-points, spin-polarised): from 44 s (3 steps) to 5.0 min (5 steps) on 16 vCPUs, summing to 22 min.", "r²SCAN single point with band energies, 3 runs (28 atoms, 80 k-points, spin-polarised): from 72 s (bands at 146 k-points) to 2.4 min (bands at 157 k-points) on 16 vCPUs, summing to 5.2 min.", "Together these used 7.3 vCPU-hours."]}}